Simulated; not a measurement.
{"formula": "PbCl2", "space_group": "Pnma", "property": "relaxed structure and ground state", "method": {"name": "B3LYP", "program": "dft", "in_general": "The crystal is relaxed with density functional theory in a plane-wave PAW code, using B3LYP, a hybrid functional that was fitted to molecules, with a fifth of exact exchange, with spin. DFT starts from a learned potential's guess (PET-MAD or PET-OMat) where that lies near the starting structure, and from the starting structure too where the guess goes far. A few collinear magnetic orders are tried wherever a moment survives, and the relaxation keeps the starting symmetry unless such an order lowers it. All this is at 0 K, for perfectly ordered crystals, without zero-point energy, spin–orbit coupling, a Hubbard U or long-range dispersion forces. Here r²SCAN relaxes each crystal first and searches its magnetic orders. B3LYP then relaxes it again on a coarser k-mesh, and its energy is corrected to the usual mesh by the change that r²SCAN shows between the two. In HSE06, where we tested it, that leaves an error of about 2 meV per atom in an insulator, and up to 20 in a metal. Where both functionals give a crystal no moments and a gap of over 0.15 eV, and r²SCAN shows that the coarser mesh displaces its structure, that is corrected in the same way.", "caveats": ["Spin–orbit coupling, which is left out, may narrow this gap. In our tests on 186 insulators with lead, pooled over methods from PBE and r²SCAN to hybrids and G₀W₀, it took 0.3 eV off the gap in the median, and up to 1.4."]}, "values": {"volume_Å3_per_atom": 30.34, "density_g_per_cm3": 5.07, "formation_energy_eV_per_atom": -1.301, "band_gap_eV": 5.02, "least_direct_gap_eV": 5.17, "magnetic_order": "none"}, "structure": {"cell": {"a": 7.973, "b": 4.596, "c": 9.936}, "sites": [["Pb", "4c", 0.2345, 0.25, 0.063], ["Cl", "4c", 0.0019, 0.25, 0.8542], ["Cl", "4c", 0.1407, 0.25, 0.4122]], "relaxed_in": "B3LYP", "starting_structure": "a measured one from the Crystallography Open Database", "before_relaxation": {"space_group": "Pnma", "cell": {"a": 7.608, "b": 4.525, "c": 9.03}, "sites": [["Pb", "4c", 0.2383, 0.25, 0.0956], ["Cl", "4c", 0.0232, 0.25, 0.837], ["Cl", "4c", 0.139, 0.25, 0.4258]]}}, "measured": ["Measured at an unlisted temperature: a = 7.608 Å, b = 4.525 Å and c = 9.030 Å (Wyckoff, Crystal Structures, volume 1, 1963; COD 9009195). The relaxed volume is 17.1% larger. In the measured cell, the relaxed fractional coordinates put every atom within 0.30 Å of its measured place."], "notes_on_the_results": {"notes": ["Relaxed PbCl₂: space group Pnma, 12 atoms in the primitive cell, 30.34 Å³ per atom, 5.07 g/cm³", "Neighbours: Pb has 6 Cl at 2.78 to 3.25 Å [1 more Cl at 3.55 Å]. Cl1 has 3 Pb (1 at 2.78 and 2 at 3.08 Å). Cl2 has 3 Pb (2 at 2.92 and 1 at 3.25 Å).", "The strongest bonds, judged by their lengths, form layers, and the shortest contact between those is Pb–Cl at 3.55 Å.", "Formation energy: −1.301 eV per atom, from fcc Pb (space group Fm-3m) and Cl₂ molecules.", "Magnetism: no moments.", "r²SCAN had relaxed the crystal to 26.71 Å³ per atom.", "Band gap (B3LYP): 5.02 eV, indirect, from the zone-boundary point k = (0, 0.5, 0.5) to the zone-boundary point k = (0.5, 0, 0.5). The least direct gap is 5.17 eV, at the zone-boundary point k = (0.5, 0, 0.5). Spin–orbit coupling, which is left out, may narrow this gap. In our tests on 186 insulators with lead, pooled over methods from PBE and r²SCAN to hybrids and G₀W₀, it took 0.3 eV off the gap in the median, and up to 1.4. On this structure r²SCAN's gap is 4.08 eV, and its least direct gap is 4.23 eV. Here k is in the reciprocal axes of the conventional cell."]}, "run_times": {"this_calculation": ["r²SCAN single point, 3 runs (12 atoms): from 7 s (8 k-points) to 21 s (45 k-points, spin-polarised) on 4 vCPUs (AMD EPYC), summing to 38 s.", "r²SCAN relaxation (12 atoms, 45 k-points, 7 steps): 31 s on 4 vCPUs (AMD EPYC).", "r²SCAN relaxation (12 atoms, 120 k-points, 2 steps): 20 s on 16 vCPUs (Intel Xeon).", "B3LYP relaxation, 2 runs (12 atoms, 8 k-points): 31 s (2 steps) and 2.0 min (9 steps) on 16 vCPUs (AMD EPYC).", "r²SCAN single point with band energies (12 atoms, 45 k-points, bands at 56 k-points): 6 s on 16 vCPUs (AMD EPYC).", "r²SCAN single point with band energies, 2 runs (12 atoms, 45 k-points): 10 s (bands at 10 k-points) and 11 s (bands at 23 k-points) on 4 vCPUs (AMD EPYC).", "B3LYP single point with band energies (12 atoms, 16 k-points, bands at 5 k-points): 41 s on 16 vCPUs (AMD EPYC).", "Together these used 64 vCPU-minutes."]}}